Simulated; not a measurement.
{"formula": "ScRhGa2", "space_group": "Cmcm", "property": "surface energy and work function", "of": {"face": "(0 0 1)", "termination": "Ga, with ScRh at 1.30 Å beneath it as cut"}, "method": {"name": "r²SCAN on a slab", "program": "dft", "known_error": "In our r²SCAN tests, work functions were 0.2 eV too low on average and up to 0.7 (37 faces of 16 crystals), and five elements' mean surface energies within 21% of measurement; compounds' are untested."}, "notes": ["The surface stress is rough: in our test on one face of a metal, it went from 0.8 to 1.9 N/m with the mesh and the thickness.", "The cut breaks 19.7 Sc–Ga (2.92 Å), 9.9 Rh–Ga (2.53 Å), 4.9 Ga–Ga (2.64 Å) and 4.9 Sc–Sc (3.61 Å) bonds per nm², for the two new faces together.", "The slab is bare and stoichiometric. A learned potential (PET-OMat) chose its cut and starting positions, from which r²SCAN relaxed it. A reconstruction may have been missed, and no other thickness was tried."], "structure": {"cell": {"a": 4.209, "b": 9.634, "c": 6.514}, "sites": [["Sc", "4c", 0, 0.0809, 0.25], ["Rh", "4c", 0, 0.7978, 0.25], ["Ga", "8f", 0, 0.3676, 0.0511]], "relaxed_in": "r²SCAN", "starting_structure": "a calculated one from the Open Quantum Materials Database", "slab": {"atoms": 16, "thickness_A": 13.0, "surface_cell": {"a": 4.21, "b": 5.25, "gamma": 66.6}}}, "values": {"surface_energy_J_per_m2": 1.57, "work_function_eV": 4.41, "tensile_surface_stress_averaged_over_directions_N_per_m": 2.6, "outer_atoms_move_out_from_slab_middle_A": {"Ga": 0.01}}, "ground_state": {"method": "r²SCAN", "program": "dft", "energy_above_hull_meV_per_atom": 24, "magnetic_order": "none"}, "notes_on_the_results": {"notes": ["The remaining notes are on the crystal's structure and ground state.", "The crystal's relaxation began in space group P2_1/m with 8 atoms in the primitive cell, and ended within 0.03 Å of the higher symmetry of space group Cmcm."]}, "run_times": {"this_property": ["The learned potential PET-OMat, first guess at the structure, which DFT may not use (8 atoms): 8 s on 4 vCPUs (AMD EPYC).", "The learned potential PET-OMat, screening and relaxations of candidate slabs, 3 runs (at most 112 atoms): from 27 s (1 face) to 2.8 min (13 faces) on 16 vCPUs (Intel Xeon), summing to 4.4 min.", "r²SCAN relaxation in a fixed cell, 3 runs (cell with vacuum): from 26 s (16 atoms, 63 k-points, 4 steps) to 39 s (24 atoms, 45 k-points, 5 steps) on 16 vCPUs, summing to 95 s.", "r²SCAN single point, 6 runs: from 9 s (8 atoms, 1,430 k-points) to 30 s (24 atoms, 91 k-points, cell with vacuum) on 16 vCPUs (AMD EPYC), summing to 1.8 min.", "Together these used 2.1 vCPU-hours.", "These runs were for 3 cuts of its faces together."]}}